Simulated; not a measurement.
{"formula": "LiTlHgTe2", "space_group": "C2/m", "property": "effective masses", "method": {"name": "r²SCAN+rVV10 without spin–orbit coupling or phonons, as the bare bands' conductivity masses, averaged over each edge's carriers at 300 K", "program": "The DFT code and BoltzTraP2 26.3.1", "known_error": "Without spin–orbit coupling, masses in compounds of Tl, Pb, Bi, Po or At can be far off, and in our tests on two lead chalcogenides were about four times the measured ones or more."}, "notes": ["A carrier's mass is the harmonic mean over directions.", "The distance to the next band is the least at one k-point, among the states within 0.1 eV of the edge.", "Spin–orbit coupling on its heavy atoms can change the masses markedly.", "Coordinates of k are in the reciprocal axes of the conventional cell.", "The remaining notes are on the crystal's structure and ground state.", "Without spin–orbit coupling, a narrow gap in r²SCAN+rVV10 of a compound of Sb, Te, Hg or Tl can be too wide as well as too narrow.", "With spin–orbit coupling a gap in r²SCAN+rVV10 is usually too narrow, so it needn't be nearer the real one than the gap without."], "caution": "The crystal's structure or ground state is in some doubt; see the notes after the results.", "values": {"electron_mass_mₑ": 0.26, "electron_masses_by_direction_mₑ": {"along b": 0.12, "along c": 0.34, "normal to the bc plane": 1.5}, "electron_density_of_states_mass_mₑ": 0.55, "effective_density_of_conduction_states_at_300_K_per_cm3": 1e+19, "conduction_bottom_at": "near k = (0.27, 0, −0.53)", "distance_to_the_next_conduction_band_eV": 0.24, "hole_mass_mₑ": 0.53, "hole_masses_by_direction_mₑ": {"along b": 0.25, "at 11° from c": 0.76, "at 11° from the normal to the bc plane": 2.2}, "hole_density_of_states_mass_mₑ": 1.8, "effective_density_of_valence_states_at_300_K_per_cm3": 6.1e+19, "valence_top_at": "near k = (0.03, 0.16, −0.02)", "distance_to_the_next_valence_band_eV": 0.02}, "structure": {"cell": {"a": 14.519, "b": 4.596, "c": 11.024, "beta": 126.19}, "sites": [["Li", "4i", 0.1176, 0, 0.4087], ["Tl", "4i", 0.3562, 0, 0.8303], ["Hg", "4i", 0.387, 0, 0.2351], ["Te", "4i", 0.0812, 0, 0.8832], ["Te", "4i", 0.3232, 0, 0.425]], "relaxed_in": "r²SCAN+rVV10", "starting_structure": "a calculated one from the Alexandria database"}, "ground_state": {"method": "r²SCAN+rVV10", "program": "dft", "energy_above_hull_meV_per_atom": 30, "magnetic_order": "none"}, "notes_on_the_results": {"notes": ["The remaining notes are on the crystal's structure and ground state.", "The crystal's relaxation moved far from the starting structure."]}, "run_times": {"this_property": ["r²SCAN+rVV10 single point with band energies, 6 runs (10 atoms, 30 k-points): from 13 s (bands at 55 k-points) to 22 s (bands at 266 k-points) on 16 vCPUs (Intel Xeon), summing to 1.7 min.", "r²SCAN+rVV10 single point with band energies (10 atoms, 30 k-points, bands at 2 k-points): 10 s on 4 vCPUs (Intel Xeon).", "BoltzTraP2, band interpolation and Boltzmann transport (10 atoms, 5 bands, 771 irreducible k-points): 22 s on 4 vCPUs (AMD EPYC).", "Together these used 30 vCPU-minutes."]}}